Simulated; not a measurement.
{"formula": "LaYTe3", "space_group": "Pnma", "property": "orbital make-up of the electronic states", "method": {"name": "r²SCAN+rVV10, with Löwdin's projections of the states", "program": "our DFT code", "known_error": "In our tests on 61 crystals, our DFT code and VASP agreed within 0.05 eV on a centre and 1 point on a share nine times in ten, but another choice of orbitals often changes a share by 10 to 60% of itself, and typically moves a centre by 0.1 eV, or by 0.3 for an early metal's d and 0.7 for a metal's p."}, "notes": ["Our DFT code projects the states on free atoms' orbitals, made orthogonal by Löwdin's method, and our own script averages over energy, so counts and shares are approximate.", "A shell's centre is the mean energy of the middle 80% of its filled states, over all its element's atoms, and its marks are the means around their 10% and 90% points. Its count includes its share of the bonds, so a formally empty shell has one too.", "Energies are from the valence-band top, and states are counted down to −12 eV, or −17 for La 5d, Y 4d, Te 5s and Te 5p. A shell may have gaps between its marks, so its centre is a mean and needn't be a level. Weight in a distant band can pull a mark far out, and the centre too.", "The shares of the highest filled and the lowest empty state are means over any states that are degenerate with them. Those within 0.3 eV can differ, since a flatter band nearby can outweigh that state.", "The rest of the states lies in shells that aren't named, such as most elements' outer s, or in no orbital, as between the atoms. Most metals' empty p shells aren't projected on, so their neighbours' counts and shares take in part of that weight.", "The d shells of La and Y are wide enough to take in part of the neighbours' states, so their weight in the filled states can be too high.", "The f shell of La is empty in the free atom, so its count is mixed in from other states, and its weight in the filled states depends much on the projection.", "r²SCAN puts the empty f levels of La too low, so their share of the lowest empty states can be too high.", "These states are calculated without spin–orbit coupling, which would split Te 5p, and could mix or swap the make-up of the band edges.", "The remaining notes are on the crystal's structure and ground state.", "The ground state's band edges weren't searched for again with spin–orbit coupling, so its gap with that may be too wide. The ground state's two gaps alone don't show whether spin–orbit coupling has inverted the bands.", "With spin–orbit coupling a gap in r²SCAN+rVV10 is usually too narrow, unless the bands are inverted, so it needn't be nearer the real one than the gap without."], "caution": "The crystal's structure or ground state is in some doubt; see the notes after the results.", "structure": {"cell": {"a": 8.329, "b": 4.468, "c": 17.346}, "sites": [["La", "4c", 0.1356, 0.25, 0.1998], ["Y", "4c", 0.2711, 0.25, 0.9575], ["Te", "4c", 0.0066, 0.25, 0.3947], ["Te", "4c", 0.1555, 0.25, 0.7848], ["Te", "4c", 0.378, 0.25, 0.5614]], "relaxed_in": "r²SCAN+rVV10", "starting_structure": "a calculated one from the Alexandria database"}, "values": {"filled_shells": {"La 5d": {"electrons_per_atom": 1.9, "centre_eV": null, "lower_mark_eV": null, "upper_mark_eV": -1.1}, "La 4f": {"electrons_per_atom": 0.2, "centre_eV": -1.66, "lower_mark_eV": -4.3, "upper_mark_eV": -0.6}, "Y 4d": {"electrons_per_atom": 1.8, "centre_eV": null, "lower_mark_eV": null, "upper_mark_eV": -0.9}, "Te 5s": {"electrons_per_atom": 1.7, "centre_eV": -10.69, "lower_mark_eV": -11.3, "upper_mark_eV": -9.8}, "Te 5p": {"electrons_per_atom": 4.5, "centre_eV": -2.32, "lower_mark_eV": -3.9, "upper_mark_eV": -0.8}}, "shares_within_0.3_eV_of_the_valence_band_top_percent": {"Te 5p": 80, "La 5d": 7, "Y 4d": 7, "La 4f": 3, "Te 5s": 1, "the rest": 2}, "shares_within_0.3_eV_of_the_conduction_band_bottom_percent": {"La 5d": 47, "Y 4d": 30, "Te 5p": 8, "La 4f": 6, "Te 5s": 1, "the rest": 8}, "shares_of_the_highest_filled_state_percent": {"Te 5p": 80, "Y 4d": 9, "La 5d": 6, "La 4f": 2, "Te 5s": 1, "the rest": 2}, "shares_of_the_lowest_empty_state_percent": {"La 5d": 49, "Y 4d": 33, "Te 5p": 5, "La 4f": 4, "Te 5s": 1, "the rest": 8}}, "ground_state": {"method": "r²SCAN+rVV10", "program": "our DFT code", "energy_above_hull_meV_per_atom": 12, "magnetic_order": "none"}, "notes_on_the_results": {"notes": ["Part of La 5d lies far down, among the s bands, which pull its lower mark down to −9.1 eV, and can pull its centre too, which comes out at −3.01 eV, so neither is given as a value.", "Part of Y 4d lies far down, among the s bands, which pull its lower mark down to −8.9 eV, and can pull its centre too, which comes out at −2.72 eV, so neither is given as a value.", "The remaining notes are on the crystal's structure and ground state.", "Another structure of this formula, one from Alexandria in space group Cmcm, lies 7 meV per atom below the crystal.", "In r²SCAN+rVV10, a gap as narrow as this crystal's is often half the real one, or less."]}, "run_times": {"this_property": ["Our DFT code, r²SCAN+rVV10 single point with density of states (20 atoms, 84 k-points, 364-point k-mesh for the density of states): 1.7 min on 16 vCPUs (AMD EPYC)."]}}